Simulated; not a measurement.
{"formula": "Pd7SnP2Te2", "space_group": "I4/mmm", "property": "Bader charges", "method": {"name": "r²SCAN, with Bader's analysis of the density", "program": "our DFT code", "known_error": "In our tests on over 100 crystals, our DFT code's and VASP's mean charges of an element differed by 0.01 e in the median, and by about 0.3 e at most, in perchlorates, where our DFT code's match a calculation with all the electrons."}, "notes": ["Sites are numbered by element in the order of the structure's list, and are given only where an element's atoms differ by 0.05 e or more.", "A Bader charge is not an oxidation state: in a salt it's usually smaller, and in an alloy it also counts how the atoms share the space.", "Our own script averages the atoms' charges, and gives any maximum of the density on a bond between two like atoms of a non-metal or metalloid to those atoms.", "Electrons between the atoms, as in an electride, count as an atom's unless the density has a maximum there.", "The values leave out spin–orbit coupling."], "structure": {"cell": {"a": 3.94, "c": 28.702}, "sites": [["Pd", "2a", 0, 0, 0], ["Pd", "4e", 0, 0, 0.198], ["Pd", "8g", 0, 0.5, 0.0735], ["Sn", "2b", 0, 0, 0.5], ["P", "4e", 0, 0, 0.118], ["Te", "4e", 0, 0, 0.2926]], "relaxed_in": "r²SCAN", "starting_structure": "a calculated one from the Alexandria database"}, "values": {"mean_charges_e": {"Pd": -0.17, "Sn": 0.79, "P": 0.07, "Te": 0.11}, "charges_of_unlike_sites_e": {"Pd1": -0.37, "Pd2": -0.1, "Pd3": -0.14}, "mean_basin_volumes_Å3": {"Pd": 17.3, "Sn": 16.0, "P": 16.6, "Te": 26.3}}, "ground_state": {"method": "r²SCAN", "program": "our DFT code", "energy_above_hull_meV_per_atom": 38, "magnetic_order": "none"}, "run_times": {"this_property": ["Our DFT code, r²SCAN single point with Bader charges (12 atoms, 400 k-points): 34 s on 4 vCPUs (AMD EPYC)."]}}